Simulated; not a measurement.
{"formula": "Fe2VO3(PO4)", "space_group": "Cm", "property": "magnetic ordering temperature, exchange couplings and magnons", "method": {"name": "r²SCAN+U (U = 2.5 eV on Fe and 1 eV on V) fit to collinear orders' energies, with a classical Monte Carlo", "program": "The DFT code and UppASD 6.0.2", "known_error": "On oxides and fluorides with a U it was mostly too low, and came within a quarter of the measured ordering temperature for 7 of 9 in our first test but only 1 of 11 in a second, where it gave 0.1 to 2 times the measured one, and it was far too high for a ferromagnetic iodide."}, "notes": ["These values belong to the calculated collinear order, which may well not be the real one, and another order would have others.", "The couplings are from the energies of collinear orders, with the relaxed crystal held. 22 runs were made, in cells of up to 22 atoms. The k-meshes have 36 to 80 points.", "The Curie–Weiss temperature is much rougher than an ordering temperature, and can have the wrong sign where couplings compete.", "A coupling's neighbours are the number of such pairs that an atom of its first site has, on average.", "With the same couplings, quantum spins S would have mean-field and Curie–Weiss temperatures (S + 1)/S times as large as these classical ones.", "With a U the couplings and magnons may still be too strong. Classical spins order too low, which can hide that in the temperature.", "The remaining notes are on the crystal's structure and ground state.", "In our tests on oxides, the gap in r²SCAN with a U missed measured ones by 0.5 eV on average, and was about as often too wide as too narrow.", "r²SCAN+U can choose the wrong magnetic order, or give one to a crystal that really has none."], "caution": "The crystal's structure or ground state is in some doubt; see the notes after the results.", "values": {"curie_temperature_K": 13, "mean_field_temperature_K": 24, "curie_weiss_temperature_K": 24, "model_keeps_the_order": true, "magnon_bandwidth_meV": 6.3, "spin_wave_stiffness_meV_Å2": 3.8, "exchange_stiffness_pJ_per_m": 0.1, "mean_spins_with_what_they_induce_μB": {"Fe": 4.0}, "chief_couplings": [{"pair": "Fe–Fe", "distance_Å": 3.29, "neighbours": 1, "J_meV": 1.32}, {"pair": "Fe–Fe", "distance_Å": 3.37, "neighbours": 2, "J_meV": 1.95}, {"pair": "Fe–Fe", "distance_Å": 4.72, "neighbours": 2, "J_meV": -0.14}, {"pair": "Fe–Fe", "distance_Å": 5.25, "neighbours": 2, "J_meV": 0.22}, {"pair": "Fe–Fe", "distance_Å": 5.3, "neighbours": 1, "J_meV": 0.32}, {"pair": "Fe–Fe", "distance_Å": 5.36, "neighbours": 2, "J_meV": 0.24}, {"pair": "Fe–Fe", "distance_Å": 5.36, "neighbours": 2, "J_meV": 0.06}, {"pair": "Fe–Fe", "distance_Å": 5.75, "neighbours": 2, "J_meV": 0.24}, {"pair": "Fe–Fe", "distance_Å": 6.43, "neighbours": 2, "J_meV": 0.02}, {"pair": "Fe–Fe", "distance_Å": 6.71, "neighbours": 2, "J_meV": -0.5}, {"pair": "Fe–Fe", "distance_Å": 6.71, "neighbours": 2, "J_meV": 0.28}, {"pair": "Fe–Fe", "distance_Å": 7.1, "neighbours": 2, "J_meV": -0.06}, {"pair": "Fe–Fe", "distance_Å": 7.18, "neighbours": 2, "J_meV": 0.01}]}, "structure": {"cell": {"a": 6.428, "b": 8.59, "c": 4.72, "beta": 101.43}, "sites": [["Fe", "4b", 0, 0.1916, 0], ["V", "2a", 0.2621, 0, 0.5944], ["P", "2a", 0.7341, 0, 0.4053], ["O", "2a", 0.1279, 0, 0.2471], ["O", "2a", 0.5303, 0, 0.533], ["O", "2a", 0.9165, 0, 0.6741], ["O", "4b", 0.2376, 0.3528, 0.2214], ["O", "4b", 0.2599, 0.1681, 0.7879]], "relaxed_in": "r²SCAN+U (U = 2.5 eV on Fe and 1 eV on V)", "starting_structure": "a calculated one from the Open Quantum Materials Database"}, "ground_state": {"method": "r²SCAN+U", "program": "dft", "energy_above_hull_meV_per_atom": 20, "magnetic_order": "ferromagnetic", "kind_of_order_is_decided_in_this_method": false}, "notes_on_the_results": {"notes": ["They are fitted to E = −Σ J e·e over pairs of unit vectors, so a positive J favours parallel spins. There are 13 couplings, out to 7.2 Å, which take in those of longer bonds. The fit has no separate term for one bond within that reach, at 6.29 Å, so its coupling is either missing or taken in by others. The fit misses the energies by 0.00 meV per spin, where those energies span 6.3 meV per spin.", "All of one atom's couplings add up to: Fe +6.30 meV.", "In the model this order is stable against every small turn, so no spiral, canting or other order lies lower.", "The magnons are from linear spin-wave theory without anisotropy. Their stiffness is the geometric mean of three principal values that run from 0.56 to 12 meV Å².", "The remaining notes are on the crystal's structure and ground state.", "The magnetic order is undecided, since the lowest states are too close to rank with confidence."]}, "run_times": {"this_property": ["r²SCAN+U single point, 11 runs (spin-polarised): from 21 s (11 atoms, 80 k-points) to 77 s (22 atoms, 40 k-points) on 4 vCPUs (AMD EPYC), summing to 10 min.", "r²SCAN+U single point, 11 runs (22 atoms, spin-polarised): from 19 s (40 k-points) to 52 s (48 k-points) on 16 vCPUs (AMD EPYC), summing to 6.6 min.", "UppASD, classical Heisenberg Monte Carlo temperature scan with the model's ground state and spin waves (2 spins and 24 couplings per cell, supercells of some thousands of spins): 24 s on 16 vCPUs (AMD EPYC).", "Together these used 2.5 vCPU-hours."]}}